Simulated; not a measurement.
{"series": "Wet etching by H₂O₂, as an oxidant, with 6 further water molecules: M(OH)₂(H₂O)–AsH₂", "what_changes": "the element M", "about": "These values are gathered from the members' own records, and the series may have further members that aren't given here. A pair of members is compared in the methods that have both. The methods disagree on it if two put it in opposite orders, each by more than any stated margin, and it's otherwise too close to tell if one is within that margin. Signs are counted likewise. A percentage is null where the mean size is within the margin. Agreement between methods doesn't show that they're right.", "quantities": [{"quantity": "the free-energy barrier at 25 °C, in kJ/mol, as the largest rise from the separate reactants, their complex or an intermediate", "methods_and_checks": ["Each cluster is a free molecule, whose name gives the bond that breaks after a dash, or as atoms 1 and 2 of its SMILES, and one step's rate isn't a film's etch rate. The functionals' values are def2-TZVPD single points by PySCF 2.15.1, in SMD water unless another continuum is named, on B3LYP-D4's structures, which a learned potential proposed, and with B3LYP-D4's vibrations. Any CCSD(T) is Psi4 1.11's DLPNO, with MP2's correction to the basis limit and ωB97M-V's solvation. The separate reactants are the cluster alone, and the etchant with its waters, each at 1 mol/L but for water, which is pure. Every method's barrier is along the path whose top is the lowest found by ωB97M-V, though it may start from a minimum beside that path, and every method's highest free energy is on that same path, which needn't be the lowest by the other methods. These calculations missed their check against measurements. ωB97M-V's barriers are 13 kJ/mol (17%) off on average for molecules in water, and order 49 of 53 clearly different pairs rightly, but its differences are about as far off as the measured ones are large. Against films' etch rates it's 27 kJ/mol (30%) off for Si, Ge and their compounds, and 44 (54%) too low for metals' oxides. It orders only 24 of 35 clear pairs of films rightly, and wrongly makes nitride faster than silica in dilute HF, and Ge slower than Si in H₂O₂.", "A metal starts with at most four neighbours here, fewer than it has in many solids, and so may react far more easily than its film. Its levels include its uptake of water, which is taken to be fast, so they aren't like for like with a nonmetal's. It can take up only the case's own few waters, which it shares with any second metal, so it may still have too few.", "In our oxidations by peroxides, ωB97M-V is on average 14 kJ/mol (about 12% of the barrier) above CCSD(T) at 100 highest saddles whose O–O is over 1.7 Å, by up to 49, but on average level with it at 292 shorter ones. So a barrier with a long O–O is probably too high, and its choice between two mechanisms with unlike O–O lengths is unreliable.", "The products' complex is the lowest oxidised form that was found, which may lie further steps beyond the last saddle."], "members": [{"member": "Ga(OH)₂(H₂O)–AsH₂", "note": "Oxidation in several steps. Its record lists a doubt.", "ωB97M-V": 116.8, "PBE0-D3(BJ)": 99.1, "r²SCAN-D4": 54.7, "LC-ωPBE-D3(BJ)": 141.4, "ωB97M-V in C-PCM": 115.8}, {"member": "In(OH)₂(H₂O)–AsH₂", "note": "Oxidation in several steps.", "ωB97M-V": 122.4, "r²SCAN-D4": 72.5, "LC-ωPBE-D3(BJ)": 153.9, "ωB97M-V in C-PCM": 115.4}]}, {"quantity": "the path's highest free energy above the separate reactants at 25 °C, in kJ/mol", "methods_and_checks": ["Each cluster is a free molecule, whose name gives the bond that breaks after a dash, or as atoms 1 and 2 of its SMILES, and one step's rate isn't a film's etch rate. The functionals' values are def2-TZVPD single points by PySCF 2.15.1, in SMD water unless another continuum is named, on B3LYP-D4's structures, which a learned potential proposed, and with B3LYP-D4's vibrations. Any CCSD(T) is Psi4 1.11's DLPNO, with MP2's correction to the basis limit and ωB97M-V's solvation. The separate reactants are the cluster alone, and the etchant with its waters, each at 1 mol/L but for water, which is pure. Every method's barrier is along the path whose top is the lowest found by ωB97M-V, though it may start from a minimum beside that path, and every method's highest free energy is on that same path, which needn't be the lowest by the other methods. These calculations missed their check against measurements. ωB97M-V's barriers are 13 kJ/mol (17%) off on average for molecules in water, and order 49 of 53 clearly different pairs rightly, but its differences are about as far off as the measured ones are large. Against films' etch rates it's 27 kJ/mol (30%) off for Si, Ge and their compounds, and 44 (54%) too low for metals' oxides. It orders only 24 of 35 clear pairs of films rightly, and wrongly makes nitride faster than silica in dilute HF, and Ge slower than Si in H₂O₂.", "A metal starts with at most four neighbours here, fewer than it has in many solids, and so may react far more easily than its film. Its levels include its uptake of water, which is taken to be fast, so they aren't like for like with a nonmetal's. It can take up only the case's own few waters, which it shares with any second metal, so it may still have too few.", "In our oxidations by peroxides, ωB97M-V is on average 14 kJ/mol (about 12% of the barrier) above CCSD(T) at 100 highest saddles whose O–O is over 1.7 Å, by up to 49, but on average level with it at 292 shorter ones. So a barrier with a long O–O is probably too high, and its choice between two mechanisms with unlike O–O lengths is unreliable.", "The products' complex is the lowest oxidised form that was found, which may lie further steps beyond the last saddle."], "members": [{"member": "Ga(OH)₂(H₂O)–AsH₂", "ωB97M-V": 108.1, "PBE0-D3(BJ)": 80.4, "r²SCAN-D4": 33.3, "LC-ωPBE-D3(BJ)": 130.2, "ωB97M-V in C-PCM": 99.6}, {"member": "In(OH)₂(H₂O)–AsH₂", "ωB97M-V": 96.7, "r²SCAN-D4": 33.3, "LC-ωPBE-D3(BJ)": 126.9, "ωB97M-V in C-PCM": 77.2}]}, {"quantity": "the free energy of the whole reaction with the neutral reagent, between separate molecules with no explicit water at 25 °C, in kJ/mol", "methods_and_checks": ["Each cluster is a free molecule, whose name gives the bond that breaks after a dash, or as atoms 1 and 2 of its SMILES, and one step's rate isn't a film's etch rate. The functionals' values are def2-TZVPD single points by PySCF 2.15.1, in SMD water unless another continuum is named, on B3LYP-D4's structures, which a learned potential proposed, and with B3LYP-D4's vibrations. Any CCSD(T) is Psi4 1.11's DLPNO, with MP2's correction to the basis limit and ωB97M-V's solvation. The separate reactants are the cluster alone, and the etchant with its waters, each at 1 mol/L but for water, which is pure.", "Against eight measured equilibria, ωB97M-V's net reactions are 28 kJ/mol (109%) too favourable for the four in which HF replaces a borate's OH, and 6 (47%) off on average for the rest."], "members": [{"member": "Ga(OH)₂(H₂O)–AsH₂", "note": "The form of [OH][Ga]([OH])(<-[OH2])[O][AsH2] that is used has OH(As)(Ga) and OH(Ga) in place of the named form's O(As)(Ga) and OH₂(Ga), since none was found that is clearly lower by ωB97M-V.", "ωB97M-V": -310.3, "PBE0-D3(BJ)": -292.1, "r²SCAN-D4": -298.9, "LC-ωPBE-D3(BJ)": -309.0, "CCSD(T)": -316.4, "ωB97M-V in C-PCM": -293.4}, {"member": "In(OH)₂(H₂O)–AsH₂", "note": "The form of [OH][In]([OH])(<-[OH2])[O][AsH2] that is used has OH(As)(In) and OH(In) in place of the named form's O(As)(In) and OH₂(In), since none was found that is clearly lower by ωB97M-V.", "ωB97M-V": -264.9, "PBE0-D3(BJ)": -246.2, "r²SCAN-D4": -252.5, "LC-ωPBE-D3(BJ)": -268.7, "CCSD(T)": -273.3, "ωB97M-V in C-PCM": -247.3}], "agreement": {"margin": 4.0, "all methods": {"on_each_member's_sign": {"agree": 2, "disagree": 0}, "on_each_pair's_order": {"agree": 1, "disagree": 0}}, "PBE0-D3(BJ) against ωB97M-V": {"on_each_member's_sign": {"agree": 2, "disagree": 0}, "on_each_pair's_order": {"agree": 1, "disagree": 0}, "mean_difference": 18.4, "mean_absolute_difference_as_percent_of_the_mean_size": 6.4, "mean_absolute_difference_in_changes_between_members_as_percent_of_their_mean_size": 1.1}, "r²SCAN-D4 against ωB97M-V": {"on_each_member's_sign": {"agree": 2, "disagree": 0}, "on_each_pair's_order": {"agree": 1, "disagree": 0}, "mean_difference": 11.9, "mean_absolute_difference_as_percent_of_the_mean_size": 4.1, "mean_absolute_difference_in_changes_between_members_as_percent_of_their_mean_size": 2.2}, "LC-ωPBE-D3(BJ) against ωB97M-V": {"on_each_member's_sign": {"agree": 2, "disagree": 0}, "on_each_pair's_order": {"agree": 1, "disagree": 0}, "mean_difference": -1.25, "mean_absolute_difference_as_percent_of_the_mean_size": 0.9, "mean_absolute_difference_in_changes_between_members_as_percent_of_their_mean_size": 11.2}, "CCSD(T) against ωB97M-V": {"on_each_member's_sign": {"agree": 2, "disagree": 0}, "on_each_pair's_order": {"agree": 1, "disagree": 0}, "mean_difference": -7.25, "mean_absolute_difference_as_percent_of_the_mean_size": 2.5, "mean_absolute_difference_in_changes_between_members_as_percent_of_their_mean_size": 5.1}, "ωB97M-V in C-PCM against ωB97M-V": {"on_each_member's_sign": {"agree": 2, "disagree": 0}, "on_each_pair's_order": {"agree": 1, "disagree": 0}, "mean_difference": 17.2, "mean_absolute_difference_as_percent_of_the_mean_size": 6.0, "mean_absolute_difference_in_changes_between_members_as_percent_of_their_mean_size": 1.5}}}]}